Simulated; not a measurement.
{"formula": "Hf2ZrNiPd3As4", "space_group": "Pm", "property": "plasma frequency and Fermi velocity", "method": {"name": "r²SCAN", "program": "The DFT code and BoltzTraP2 26.3.1", "known_error": "In our tests on 28 metals, its plasma frequencies missed the measured ones by 13% in the median and were mostly too high, most of all in the magnets Fe and FeSn, at 1.7 and 2.6 times the measured."}, "notes": ["BoltzTraP2 interpolated the bands from 774 irreducible k-points. The sums over the Fermi surface are at 300 K, without spin–orbit coupling. The plasma frequency is Drude's, unscreened. All electrons are taken to have one mean free path λ, which isn't calculated. Correlations that make electrons heavier are left out."], "caution": "Some of these results are doubtful; see the notes after them.", "structure": {"cell": {"a": 6.611, "b": 3.879, "c": 7.513, "beta": 90.32}, "sites": [["Hf", "1a", 0, 0, 0], ["Hf", "1b", 0.0744, 0.5, 0.6192], ["Zr", "1a", 0.5112, 0, 0.138], ["Ni", "1a", 0.9177, 0, 0.369], ["Pd", "1a", 0.4053, 0, 0.7518], ["Pd", "1b", 0.1679, 0.5, 0.2511], ["Pd", "1b", 0.7038, 0.5, 0.8794], ["As", "1a", 0.3053, 0, 0.4374], ["As", "1a", 0.7961, 0, 0.6702], ["As", "1b", 0.2896, 0.5, 0.9374], ["As", "1b", 0.7816, 0.5, 0.2222]], "relaxed_in": "r²SCAN", "starting_structure": "a calculated one from the Open Quantum Materials Database"}, "values": {"plasma_frequency_eV": 0.92, "rms_fermi_velocity_1e5_m_per_s": 2.13, "resistivity_times_mean_free_path_1e-16_ohm_m2": 137, "lowest_plasma_frequency_eV": 0.58, "highest_plasma_frequency_eV": 1.19, "resistivity_times_mean_free_path_along_best_axis_1e-16_ohm_m2": 78.3, "resistivity_times_mean_free_path_along_worst_axis_1e-16_ohm_m2": 313}, "ground_state": {"method": "r²SCAN", "program": "dft", "energy_above_hull_meV_per_atom": 15, "magnetic_order": "none"}, "notes_on_the_results": {"notes": ["The plasma frequency is 1.19 eV along b, 0.87 at 20° from [10−1] and 0.58 at 21° from the normal to the bc plane, with a root mean square of 0.92. On their own k-mesh, these sums have 0.12 states per eV and atom at the Fermi level.", "The resistivity times λ is 78.3 × 10⁻¹⁶ Ω m² along b, 167 at 17° from c and 313 at 17° from the normal to the bc plane, with a harmonic mean of 137.", "In this method it has few carriers, whose number rests on a slight overlap of the bands, so these figures are only rough."]}, "run_times": {"this_property": ["r²SCAN single point with band energies, 5 runs (11 atoms, 240 k-points): from 24 s (bands at 110 k-points) to 59 s (bands at 774 k-points) on 16 vCPUs (AMD EPYC), summing to 3.2 min.", "BoltzTraP2, band interpolation and Boltzmann transport, 3 runs (11 atoms, 3 bands): from 2 s (110 irreducible k-points) to 4 s (774 irreducible k-points) on 4 vCPUs (AMD EPYC), summing to 9 s.", "Together these used 53 vCPU-minutes."]}}